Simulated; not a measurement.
{"material": "In(101) on HfO₂(100) (polar orthorhombic hafnia structure)", "family": "metal films on oxides and halides", "design": {"metal": "In(101)", "substrate": "o-HfO2(100)"}, "interface": "In(101) on HfO₂(100) (polar orthorhombic hafnia structure)", "metal_structure": "body-centred tetragonal", "model": "A clean film on a clean face, at 0 K. It is strained to a common cell with at least six of its atoms to a layer, and never to a smaller one or a multiple of that, even where the two lattices match, so it usually meets the face at many different sites. The work of adhesion is the work to part them, or twice the metal's surface energy if that is less. The contact angle follows from it by the Young–Dupré equation.", "method": "r²SCAN+rVV10 with PAW at 450 eV, in the DFT code. The learned potential PET-MAD searched for the face's reconstruction and the film's placing, and DFT relaxed the lowest that it found, with the ceramic's lower half held and the film's outer layers rigid. There is no dipole correction. Each material's crystal and surface energy, and an insulator's band edges, were calculated once beforehand, and aren't among this design's timed runs.", "check_against_measurements": {"summary": "The work of adhesion was compared with published wetting, mostly read at second hand (Harding 1970, Ogino 1973, Li 1992, Gladkikh 2015, and others). Nearly all is of liquid drops, whose works were divided by 0.78, the median ratio of the liquids' measured tensions to the calculated surface energies. On 46 pairs, changes were 0.73 J/m² off, against 0.84 for predicting none, but changes of substrate alone were no better than predicting none, and Fe, Co and Ni on silica came out about 1 J/m² too low. So the least change is supported only for a change of metal. A single contact angle, fitted to all pairs, does better, at 0.60. Pairs that reacted in the laboratory were left out, though some are allowed here, such as Ti on MgO. The angle was not scored, and the height and the barrier are unchecked. Three pairs that were found later, on Y₂O₃ and BaTiO₃, were missed by 0.4 to 0.6 J/m², and leave those figures nearly as they are. Only 16 of the listed crystals were compared, so the rest are unchecked, as are films of Sb, Bi and compounds.", "properties": {"work of adhesion": {"bar": "missed, with an error in a change of 0.73 J/m² where at most 0.45 was allowed, and 73% of signs right where 80% were needed", "least_change_taken_as_resolved": "0.8 J/m²"}}, "failed": {"a work of adhesion's change between two substrates": "an error in a change of 0.68 J/m², against a bar of 0.45 and 0.60 for predicting no change"}}, "caution": "Some of these results are doubtful; see the notes after them.", "work_of_adhesion_J_per_m2": 0.53, "work_to_part_J_per_m2": 0.53, "work_to_part_before_sides_relax_J_per_m2": 0.83, "work_to_part_by_PET_MAD_J_per_m2": 0.35, "contact_angle_degrees": 88, "metal_surface_energy_J_per_m2": 0.52, "ceramic_surface_energy_mean_of_both_faces_J_per_m2": 1.98, "first_layer_above_highest_ceramic_atom_angstrom": 2.29, "first_layer_to_nearest_ceramic_atom": {"In–O": {"least_angstrom": 2.4, "mean_angstrom": 2.71}, "In–Hf": {"least_angstrom": 3.22, "mean_angstrom": 3.64}}, "in_the_top_angstrom_of_a_cell_of_the_bare_face": "2 O and 1 Hf", "area_angstrom2": 75.9, "film_principal_strains": [0.0639, -0.0607], "angle_as_laid_between_film_shortest_in_plane_bond_and_face_shortest_repeat_degrees": 11.4, "k_mesh": [4, 3, 1], "electron_barrier_with_HSE06_edges_eV": 1.55, "ceramic_HSE06_gap_on_its_mesh_eV": 6.14, "barrier_range_over_the_middle_atoms_eV": 0.27, "barrier_definition": "The bulk's HSE06 conduction edge, lined up on the electrostatic potential at the slab's middle atoms, less the slab's r²SCAN+rVV10 Fermi level. The range is the span of those atoms' line-ups. That span is between single sites of a thin, relaxed slab, and isn't the mean's error. In 173 test designs the innermost atoms alone moved the mean by at most about 0.25 eV.", "bulk_HSE06_and_r2SCAN_edges_seconds_on_16_CPUs": 103, "crystals": ["HfO₂ is indexed in Pca21, with a = 5.230 Å, b = 5.018 Å, c = 5.045 Å, as DFT relaxed it. It started from the Materials Project's entry mp-685097, which PET-MAD relaxed first."], "structure_relaxed_by_PET_MAD": {"cell_angstrom": [[5.018, 5.045, 0.0], [-10.036, 5.045, 0.0], [0.0, 0.0, 31.861]], "elements": ["O", "O", "O", "O", "O", "O", "Hf", "Hf", "Hf", "Hf", "Hf", "Hf", "O", "O", "O", "O", "O", "O", "O", "O", "O", "O", "O", "O", "Hf", "Hf", "Hf", "Hf", "Hf", "Hf", "O", "O", "O", "O", "O", "O", "O", "O", "O", "O", "O", "O", "Hf", "Hf", "Hf", "Hf", "Hf", "Hf", "O", "O", "O", "O", "O", "O", "O", "O", "O", "O", "O", "O", "Hf", "Hf", "Hf", "Hf", "Hf", "Hf", "O", "O", "O", "O", "O", "O", "In", "In", "In", "In", "In", "In", "In", "In", "In", "In", "In", "In", "In", "In", "In", "In", "In", "In", "In", "In", "In", "In", "In", "In", "In", "In", "In", "In", "In", "In", "In", "In"], "positions_angstrom": [[0.029, 6.309, 5.5], [-4.989, 6.309, 5.5], [0.029, 1.264, 5.5], [-7.564, 3.974, 5.725], [2.472, 3.974, 5.725], [-2.546, 3.974, 5.725], [-3.812, 7.586, 6.446], [1.206, 2.541, 6.446], [-3.812, 2.541, 6.446], [-6.225, 5.145, 6.627], [3.811, 5.145, 6.627], [-1.207, 5.145, 6.627], [-2.273, 6.712, 7.285], [-7.291, 6.712, 7.285], [-2.273, 1.667, 7.285], [-4.897, 8.863, 7.59], [0.121, 3.818, 7.59], [-4.897, 3.818, 7.59], [-4.887, 6.352, 8.073], [0.131, 1.307, 8.073], [0.131, 6.352, 8.073], [-7.247, 4.288, 8.456], [2.789, 4.288, 8.456], [-2.229, 4.288, 8.456], [-1.204, 7.609, 9.026], [-6.222, 7.609, 9.026], [-1.204, 2.564, 9.026], [-8.882, 5.08, 9.335], [1.154, 5.08, 9.335], [-3.864, 5.08, 9.335], [-2.871, 6.874, 9.875], [-7.889, 6.874, 9.875], [-2.871, 1.83, 9.875], [-5.222, 3.781, 10.414], [-5.222, 8.826, 10.414], [-0.204, 3.781, 10.414], [-0.204, 6.303, 10.576], [-5.222, 6.303, 10.576], [-0.204, 1.258, 10.576], [-7.867, 4.308, 11.113], [2.165, 4.312, 11.116], [-2.85, 4.307, 11.127], [-3.856, 7.595, 11.608], [1.164, 2.549, 11.608], [-3.855, 2.548, 11.605], [-6.203, 5.061, 11.93], [3.834, 5.059, 11.928], [-1.185, 5.063, 11.932], [-2.25, 6.764, 12.561], [-7.268, 6.765, 12.558], [-2.255, 1.726, 12.568], [-4.904, 8.828, 12.94], [0.107, 3.784, 12.946], [-4.899, 3.777, 12.951], [-4.906, 6.29, 13.409], [0.114, 1.252, 13.392], [0.107, 6.282, 13.432], [-7.295, 4.182, 13.715], [2.735, 4.184, 13.722], [-2.269, 4.199, 13.774], [-1.252, 7.608, 14.29], [-6.255, 7.618, 14.295], [-1.247, 2.559, 14.29], [-8.836, 5.049, 14.543], [1.176, 4.994, 14.563], [-3.862, 5.015, 14.568], [-2.619, 6.519, 15.302], [-7.567, 6.476, 15.282], [-2.538, 1.393, 15.315], [-5.063, 3.708, 15.517], [-5.028, 8.798, 15.514], [0.058, 3.61, 15.512], [-10.308, 11.568, 18.432], [-7.364, 10.979, 17.745], [-7.289, 13.91, 18.451], [-13.2, 11.762, 17.684], [-2.802, 10.994, 18.216], [-4.323, 13.586, 17.842], [-10.276, 14.557, 17.806], [-5.076, 9.011, 17.918], [-10.497, 13.352, 20.957], [-7.365, 12.449, 21.062], [-8.006, 15.756, 20.961], [-3.553, 8.819, 20.886], [-4.197, 11.982, 20.951], [-9.839, 10.013, 21.01], [-1.008, 11.473, 20.753], [-6.687, 9.441, 20.859], [-11.296, 10.898, 23.662], [-8.16, 10.267, 23.662], [-8.787, 13.42, 23.662], [-4.397, 6.484, 23.662], [-5.024, 9.636, 23.662], [-5.651, 12.79, 23.662], [-1.888, 9.006, 23.662], [-2.515, 12.159, 23.662], [-9.354, 11.712, 26.361], [-6.217, 11.082, 26.361], [-6.845, 14.234, 26.361], [-12.49, 12.343, 26.361], [-3.081, 10.451, 26.361], [-8.726, 8.559, 26.361], [-9.981, 14.865, 26.361], [-5.59, 7.928, 26.361]]}, "structure_relaxed_by_DFT": {"cell_angstrom": [[5.018, 5.045, 0.0], [-10.036, 5.045, 0.0], [0.0, 0.0, 31.861]], "elements": ["O", "O", "O", "O", "O", "O", "Hf", "Hf", "Hf", "Hf", "Hf", "Hf", "O", "O", "O", "O", "O", "O", "O", "O", "O", "O", "O", "O", "Hf", "Hf", "Hf", "Hf", "Hf", "Hf", "O", "O", "O", "O", "O", "O", "O", "O", "O", "O", "O", "O", "Hf", "Hf", "Hf", "Hf", "Hf", "Hf", "O", "O", "O", "O", "O", "O", "O", "O", "O", "O", "O", "O", "Hf", "Hf", "Hf", "Hf", "Hf", "Hf", "O", "O", "O", "O", "O", "O", "In", "In", "In", "In", "In", "In", "In", "In", "In", "In", "In", "In", "In", "In", "In", "In", "In", "In", "In", "In", "In", "In", "In", "In", "In", "In", "In", "In", "In", "In", "In", "In"], "positions_angstrom": [[0.029, 6.309, 5.5], [-4.989, 6.309, 5.5], [0.029, 1.264, 5.5], [-7.564, 3.974, 5.725], [2.472, 3.974, 5.725], [-2.546, 3.974, 5.725], [-3.812, 7.586, 6.446], [1.206, 2.541, 6.446], [-3.812, 2.541, 6.446], [-6.225, 5.145, 6.627], [3.811, 5.145, 6.627], [-1.207, 5.145, 6.627], [-2.273, 6.712, 7.285], [-7.291, 6.712, 7.285], [-2.273, 1.667, 7.285], [-4.897, 8.863, 7.59], [0.121, 3.818, 7.59], [-4.897, 3.818, 7.59], [-4.887, 6.352, 8.073], [0.131, 1.307, 8.073], [0.131, 6.352, 8.073], [-7.247, 4.288, 8.456], [2.789, 4.288, 8.456], [-2.229, 4.288, 8.456], [-1.204, 7.609, 9.026], [-6.222, 7.609, 9.026], [-1.204, 2.564, 9.026], [-8.882, 5.08, 9.335], [1.154, 5.08, 9.335], [-3.864, 5.08, 9.335], [-2.871, 6.874, 9.875], [-7.889, 6.874, 9.875], [-2.871, 1.83, 9.875], [-5.222, 3.781, 10.414], [-5.222, 8.826, 10.414], [-0.204, 3.781, 10.414], [-0.204, 6.303, 10.576], [-5.222, 6.303, 10.576], [-0.204, 1.258, 10.576], [-7.874, 4.326, 11.088], [2.158, 4.342, 11.089], [-2.86, 4.337, 11.108], [-3.86, 7.595, 11.648], [1.148, 2.557, 11.648], [-3.862, 2.543, 11.647], [-6.217, 5.067, 11.96], [3.807, 5.091, 11.966], [-1.195, 5.082, 11.956], [-2.213, 6.805, 12.546], [-7.241, 6.821, 12.499], [-2.188, 1.816, 12.52], [-4.881, 8.879, 12.919], [0.132, 3.831, 12.919], [-4.863, 3.818, 12.93], [-4.901, 6.351, 13.303], [0.174, 1.277, 13.377], [0.176, 6.338, 13.336], [-7.272, 4.21, 13.708], [2.729, 4.245, 13.7], [-2.201, 4.268, 13.785], [-1.145, 7.636, 14.359], [-6.254, 7.683, 14.26], [-1.152, 2.615, 14.314], [-8.823, 5.027, 14.564], [1.157, 5.1, 14.625], [-3.801, 5.154, 14.504], [-2.761, 6.73, 15.197], [-7.534, 6.508, 15.225], [-2.402, 1.405, 15.272], [-5.065, 3.969, 15.463], [-5.064, 8.774, 15.477], [0.187, 3.557, 15.478], [-10.277, 11.408, 17.241], [-7.241, 11.173, 17.709], [-7.034, 14.098, 18.189], [-13.222, 11.94, 17.754], [-2.558, 11.084, 17.646], [-3.938, 13.614, 17.946], [-10.136, 14.496, 17.82], [-4.948, 9.317, 17.81], [-10.654, 12.677, 20.282], [-7.556, 12.068, 20.736], [-8.273, 15.283, 20.745], [-3.634, 8.37, 20.657], [-4.451, 11.52, 20.63], [-9.996, 9.681, 20.694], [-1.302, 10.854, 20.613], [-6.822, 8.921, 20.558], [-11.318, 10.891, 23.28], [-8.182, 10.261, 23.28], [-8.809, 13.414, 23.28], [-4.418, 6.477, 23.28], [-5.046, 9.63, 23.28], [-5.673, 12.783, 23.28], [-1.909, 9.0, 23.28], [-2.537, 12.152, 23.28], [-9.375, 11.706, 25.979], [-6.239, 11.075, 25.979], [-6.866, 14.228, 25.979], [-12.512, 12.336, 25.979], [-3.103, 10.444, 25.979], [-8.748, 8.553, 25.979], [-10.002, 14.859, 25.979], [-5.612, 7.922, 25.979]]}, "notes_on_the_results": {"warnings": ["The first layer's atoms have moved sideways against one another by 0.8 Å in rms, so that layer has turned or rearranged under the rest of the film, and the results are for that structure. In PET-MAD this placing takes 0.35 J/m² to part, against a median of 0.32 for all 16."]}, "run_times": ["search of a film's placings with PET-MAD (104 atoms): 119 s on 16 vCPUs (AMD EPYC).", "r²SCAN+rVV10 relaxation of a slab, 5 runs (32 to 104 atoms): 49 to 1,760 s each on 16 vCPUs (AMD EPYC).", "r²SCAN+rVV10 levels of a slab (104 atoms): 87 s on 16 vCPUs (AMD EPYC)."]}